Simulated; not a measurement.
{"material": "amorphous Sn₀.₆Zr₀.₄O₂ on 4H-SiC", "family": "amorphous insulators on GaN and silicon carbide", "design": {"channel": "4H-SiC", "host": "Sn", "guest": "Zr", "share": 0.4, "nitrogen": 0}, "what": "one cell of amorphous Sn₀.₆Zr₀.₄O₂", "formula": "Sn21Zr14O70", "method": "Quenched from the melt with the learned potential PET-MAD, which also gave the vibrations, and relaxed with its cell in r²SCAN (our DFT code). The gap with vibrations is from one snapshot, so its difference from the gap at rest is noisy. A gap is at Γ. It passes over one filled level for every 20 anions, and up to as many empty ones that are spread over fewer than ten atoms. The optical permittivity is from r²SCAN in VASP.", "check_against_measurements": {"summary": "Barriers for holes were compared with 18 photoemission values from three groups, mostly of simple oxides on GaN. A change of insulator within one group's values was 0.63 eV off, against 1.03 eV for predicting no change, but among the metal oxides alone it was hardly better than predicting no change. Barriers for electrons failed the same check (1.6 eV off, no better than no change), and oxynitrides, the interface's own dipole and the other properties are unchecked.", "properties": {"barrier for holes": {"bar": "missed, with an error in a change of 0.63 eV, where 0.5 was allowed and predicting no change gives 1.03", "least_change_taken_as_resolved": "0.65 eV"}}, "failed": {"barrier for electrons": "an error in a change of 1.63 eV, against a bar of 0.50 and 1.60 for predicting no change"}}, "known_limit": "Against 12 measured cases on GaN and SiC, ten of this method's conduction edges were within about 0.8 eV, as often high as low. MgO's was about 3 eV too low, and that of an oxide of Al and Ti 1.5 eV too high. So a change in the barrier for electrons between insulators was no better than predicting none.", "caveats": ["By our own rule, a cell is partly crystallised if its cations' strongest Bragg peak is over half a perfect crystal's. Glassy ones have 0.15 to 0.4 of it, and some lie between.", "The hybrid's gaps of these glasses can miss those of real films by about 2 eV either way. Silica's is 9.9 eV against a measured 8.9 (Afanas'ev and Stesmans, 2000), and MgO's barriers on GaN are 2.3 eV for holes and 0.1 for electrons, against a measured 1.2 and 2.8 (Supardan and colleagues, 2019)."], "quench_ps": 14.7, "partly_crystallised": false, "density_g_cm3": 5.374, "optical_permittivity_zz": 3.867, "gap_ev": {"r2scan": 2.837, "hse06": 3.867, "dielectric_dependent_pbe0": 4.693, "dielectric_dependent_pbe0_with_vibrations": 4.345}, "cations": {"Sn": {"anions_around": 5.619, "median_bond_angstrom": 2.049}, "Zr": {"anions_around": 6.429, "median_bond_angstrom": 2.149}}, "largest_force_left_ev_angstrom": 0.023, "structure_from_learned_potential": {"lattice_angstrom": [[11.494, 0.0, 0.0], [0.0, 11.494, 0.0], [0.0, 0.0, 11.494]], "sites_fractional": [["Sn", 0.9119, 0.0617, 0.1349], ["O", 0.7524, 0.3982, 0.0684], ["O", 0.2646, 0.8903, 0.0546], ["Sn", 0.8826, 0.1572, 0.8839], ["O", 0.1434, 0.594, 0.1981], ["O", 0.0515, 0.4639, 0.4933], ["O", 0.4189, 0.8005, 0.8995], ["O", 0.6032, 0.0714, 0.2776], ["O", 0.2086, 0.6546, 0.6677], ["O", 0.8456, 0.9147, 0.1934], ["O", 0.0734, 0.3315, 0.2276], ["O", 0.0345, 0.0816, 0.2666], ["O", 0.9832, 0.4346, 0.0515], ["O", 0.8471, 0.8956, 0.5912], ["Zr", 0.1857, 0.2514, 0.3389], ["Sn", 0.1056, 0.8107, 0.4235], ["Zr", 0.3762, 0.5416, 0.0108], ["O", 0.0193, 0.5739, 0.7831], ["Sn", 0.6104, 0.4348, 0.1697], ["Zr", 0.7065, 0.5372, 0.6624], ["O", 0.2872, 0.4102, 0.0572], ["Sn", 0.4891, 0.1687, 0.6575], ["Sn", 0.9532, 0.4494, 0.88], ["O", 0.4748, 0.325, 0.5813], ["O", 0.7843, 0.0351, 0.4073], ["O", 0.5794, 0.4546, 0.7548], ["O", 0.3999, 0.7745, 0.6855], ["Zr", 0.5309, 0.6878, 0.2746], ["O", 0.2386, 0.3973, 0.6762], ["O", 0.8046, 0.1828, 0.2121], ["O", 0.395, 0.5347, 0.5638], ["O", 0.5529, 0.4998, 0.0091], ["Sn", 0.9566, 0.0876, 0.4255], ["Sn", 0.9469, 0.3137, 0.5476], ["O", 0.0259, 0.1042, 0.8156], ["Zr", 0.4569, 0.4169, 0.4289], ["O", 0.0938, 0.2032, 0.4863], ["O", 0.9687, 0.2101, 0.0489], ["O", 0.2616, 0.1941, 0.1757], ["Zr", 0.2346, 0.0342, 0.5394], ["Sn", 0.0597, 0.5664, 0.3452], ["O", 0.899, 0.1434, 0.5889], ["Sn", 0.7626, 0.5181, 0.398], ["Sn", 0.7206, 0.7899, 0.5492], ["Zr", 0.4604, 0.1583, 0.2012], ["Zr", 0.6917, 0.2003, 0.3682], ["O", 0.7586, 0.0768, 0.7836], ["Sn", 0.7572, 0.0418, 0.6145], ["O", 0.7833, 0.5192, 0.8283], ["O", 0.2482, 0.8564, 0.5197], ["Zr", 0.273, 0.73, 0.8209], ["Zr", 0.4592, 0.8926, 0.0551], ["Sn", 0.5377, 0.8513, 0.763], ["Sn", 0.1114, 0.5096, 0.6535], ["O", 0.0655, 0.9917, 0.0627], ["O", 0.7876, 0.0716, 0.0007], ["O", 0.4773, 0.5043, 0.265], ["O", 0.5109, 0.0641, 0.0433], ["O", 0.1914, 0.6525, 0.4349], ["O", 0.6444, 0.7061, 0.6898], ["O", 0.9737, 0.7139, 0.3799], ["O", 0.2926, 0.3693, 0.3874], ["O", 0.2433, 0.0805, 0.3638], ["O", 0.1709, 0.848, 0.2636], ["O", 0.797, 0.6363, 0.5285], ["O", 0.3989, 0.6962, 0.1368], ["O", 0.6621, 0.7966, 0.3838], ["O", 0.1696, 0.8657, 0.8242], ["Zr", 0.8884, 0.3429, 0.1833], ["O", 0.8081, 0.4196, 0.5604], ["O", 0.6102, 0.8984, 0.919], ["O", 0.2137, 0.1648, 0.9431], ["O", 0.0583, 0.9629, 0.4859], ["O", 0.9087, 0.4887, 0.3012], ["O", 0.7191, 0.3696, 0.299], ["O", 0.6173, 0.9201, 0.6163], ["O", 0.6116, 0.5064, 0.4882], ["O", 0.5195, 0.2619, 0.3517], ["O", 0.6449, 0.1631, 0.5547], ["O", 0.1114, 0.3584, 0.8909], ["O", 0.6824, 0.5901, 0.252], ["O", 0.3656, 0.5479, 0.8372], ["O", 0.3857, 0.9893, 0.1991], ["Sn", 0.1422, 0.0092, 0.9054], ["Sn", 0.4087, 0.4316, 0.7099], ["O", 0.6078, 0.2444, 0.8697], ["O", 0.5803, 0.8355, 0.1742], ["O", 0.0268, 0.3463, 0.6953], ["O", 0.5347, 0.2861, 0.1213], ["Sn", 0.6259, 0.0764, 0.9107], ["O", 0.2317, 0.6565, 0.9806], ["Sn", 0.2214, 0.7341, 0.1378], ["Sn", 0.3322, 0.6973, 0.5405], ["Zr", 0.2097, 0.0123, 0.1946], ["Sn", 0.6993, 0.9264, 0.2756], ["O", 0.3765, 0.2629, 0.7719], ["O", 0.3953, 0.0815, 0.5469], ["O", 0.508, 0.0411, 0.7767], ["O", 0.8854, 0.255, 0.3932], ["Sn", 0.6716, 0.3989, 0.9061], ["O", 0.2088, 0.0906, 0.7013], ["O", 0.8386, 0.3173, 0.8533], ["Zr", 0.1911, 0.2474, 0.7725], ["Zr", 0.1448, 0.3082, 0.0562], ["O", 0.4356, 0.719, 0.4055]]}, "structure_after_r2scan": {"lattice_angstrom": [[11.473, -0.001, -0.014], [-0.001, 11.64, -0.198], [-0.014, -0.198, 11.317]], "sites_fractional": [["Sn", 0.9144, 0.0612, 0.1304], ["O", 0.7477, 0.3878, 0.0641], ["O", 0.2692, 0.8796, 0.0646], ["Sn", 0.8782, 0.1582, 0.8821], ["O", 0.1339, 0.5964, 0.1951], ["O", 0.0471, 0.4692, 0.496], ["O", 0.4213, 0.7989, 0.9022], ["O", 0.6068, 0.07, 0.2741], ["O", 0.2073, 0.6574, 0.6673], ["O", 0.8456, 0.9162, 0.1831], ["O", 0.0725, 0.3304, 0.2302], ["O", 0.0352, 0.0807, 0.2667], ["O", 0.9794, 0.4303, 0.0511], ["O", 0.8511, 0.8958, 0.5899], ["Zr", 0.1837, 0.2508, 0.342], ["Sn", 0.1053, 0.8125, 0.4279], ["Zr", 0.3746, 0.539, 0.0144], ["O", 0.0218, 0.5763, 0.7937], ["Sn", 0.6074, 0.4282, 0.1676], ["Zr", 0.7049, 0.5413, 0.6654], ["O", 0.2861, 0.4105, 0.0635], ["Sn", 0.4979, 0.1776, 0.6696], ["Sn", 0.9531, 0.4462, 0.8771], ["O", 0.4769, 0.3259, 0.5822], ["O", 0.7883, 0.0343, 0.4065], ["O", 0.5777, 0.4572, 0.7544], ["O", 0.4, 0.7727, 0.687], ["Zr", 0.5349, 0.6854, 0.2752], ["O", 0.2343, 0.3988, 0.6717], ["O", 0.8068, 0.181, 0.211], ["O", 0.3926, 0.5345, 0.5627], ["O", 0.5505, 0.4925, 0.007], ["Sn", 0.9616, 0.09, 0.43], ["Sn", 0.9422, 0.317, 0.5509], ["O", 0.021, 0.1117, 0.8072], ["Zr", 0.4575, 0.4153, 0.4285], ["O", 0.0922, 0.2121, 0.494], ["O", 0.9668, 0.2094, 0.0466], ["O", 0.26, 0.1909, 0.1767], ["Zr", 0.2464, 0.0305, 0.5413], ["Sn", 0.0572, 0.5673, 0.3467], ["O", 0.8971, 0.1472, 0.5927], ["Sn", 0.7608, 0.5158, 0.3981], ["Sn", 0.726, 0.7884, 0.5486], ["Zr", 0.4597, 0.159, 0.2009], ["Zr", 0.6948, 0.1992, 0.367], ["O", 0.7573, 0.0715, 0.7812], ["Sn", 0.7575, 0.0401, 0.6084], ["O", 0.7838, 0.5159, 0.8297], ["O", 0.2534, 0.8563, 0.5199], ["Zr", 0.273, 0.7308, 0.8264], ["Zr", 0.46, 0.8933, 0.0576], ["Sn", 0.5391, 0.8512, 0.7605], ["Sn", 0.1103, 0.5146, 0.6574], ["O", 0.0723, 0.9991, 0.052], ["O", 0.7838, 0.0751, 0.9994], ["O", 0.4771, 0.5012, 0.2664], ["O", 0.508, 0.0631, 0.0413], ["O", 0.1948, 0.6553, 0.4281], ["O", 0.6478, 0.7099, 0.6927], ["O", 0.973, 0.7145, 0.3887], ["O", 0.2929, 0.3677, 0.3879], ["O", 0.2415, 0.0826, 0.3685], ["O", 0.1662, 0.8502, 0.2664], ["O", 0.7983, 0.6348, 0.53], ["O", 0.3973, 0.6871, 0.1435], ["O", 0.672, 0.7957, 0.379], ["O", 0.1718, 0.8663, 0.8265], ["Zr", 0.8876, 0.3405, 0.1809], ["O", 0.8039, 0.4214, 0.5611], ["O", 0.6118, 0.8995, 0.9174], ["O", 0.2131, 0.1705, 0.9384], ["O", 0.0622, 0.9673, 0.49], ["O", 0.9072, 0.4876, 0.3016], ["O", 0.7183, 0.3666, 0.2981], ["O", 0.6191, 0.9167, 0.6122], ["O", 0.6099, 0.5093, 0.4891], ["O", 0.5221, 0.2602, 0.3502], ["O", 0.6474, 0.1632, 0.5557], ["O", 0.1152, 0.36, 0.8919], ["O", 0.6823, 0.5841, 0.2507], ["O", 0.3635, 0.5494, 0.8378], ["O", 0.3863, 0.9942, 0.2019], ["Sn", 0.1423, 0.0197, 0.886], ["Sn", 0.405, 0.4342, 0.7083], ["O", 0.6029, 0.2396, 0.8494], ["O", 0.5793, 0.8326, 0.1748], ["O", 0.02, 0.356, 0.7014], ["O", 0.5307, 0.2821, 0.1142], ["Sn", 0.6237, 0.0749, 0.9086], ["O", 0.2309, 0.6537, 0.9822], ["Sn", 0.2208, 0.7307, 0.143], ["Sn", 0.3325, 0.6955, 0.5394], ["Zr", 0.2089, 0.0094, 0.1929], ["Sn", 0.7024, 0.9254, 0.273], ["O", 0.371, 0.2702, 0.7727], ["O", 0.4009, 0.089, 0.5551], ["O", 0.505, 0.0387, 0.7754], ["O", 0.8849, 0.2537, 0.3952], ["Sn", 0.6697, 0.3943, 0.8992], ["O", 0.2111, 0.0846, 0.7102], ["O", 0.8348, 0.3147, 0.8486], ["Zr", 0.1881, 0.2519, 0.767], ["Zr", 0.1473, 0.3071, 0.0572], ["O", 0.445, 0.7197, 0.4117]]}, "run_times": ["r²SCAN and HSE06 on the channel's crystal in our DFT code (8 atoms): 8 s on 16 vCPUs (Intel Xeon).", "melt, quench and vibrations of the glass with PET-MAD, 6 runs (105 atoms): 2,007 to 2,516 s each on 4 vCPUs (AMD EPYC).", "r²SCAN relaxation of the glass in our DFT code, 6 runs (105 atoms): 172 to 466 s each on 16 vCPUs (AMD EPYC, Intel Xeon).", "levels of the glass in our DFT code, once with HSE06 and twice with dielectric-dependent PBE0, 6 runs (105 atoms): 337 to 797 s each on 16 vCPUs (AMD EPYC, Intel Xeon).", "melt and quench of the insulator on the channel with PET-MAD, 10 runs (279 atoms): 1,041 to 1,678 s each on 16 vCPUs (AMD EPYC).", "r²SCAN relaxation of the stack in our DFT code, 10 runs (375 atoms): 223 to 740 s each on 16 vCPUs (Intel Xeon)."]}